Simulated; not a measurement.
{"formula": "TbPO4", "space_group": "I4_1/amd", "property": "effective masses", "method": {"name": "r²SCAN without spin–orbit coupling or phonons, as the bare bands' conductivity masses, averaged over each edge's carriers at 300 K", "program": "Our DFT code and BoltzTraP2 26.3.1"}, "notes": ["A carrier's mass is the harmonic mean over directions.", "The distance to the next band is the least at one k-point, among the states within 0.1 eV of the edge.", "Real 4f levels, which are left out, can lie within the gap, and then take the place of a band edge.", "Coordinates of k are in the reciprocal axes of the conventional cell.", "The remaining notes are on the crystal's structure and ground state.", "Tb is calculated as trivalent, with its 4f electrons held in the core, so their moment and levels are left out. Its PAW file is pslibrary's, regenerated with an added f projector that was set by agreement with VASP.", "Tb's filled 4f level can really lie above the anions' bands, and narrow the gap greatly.", "The gap in r²SCAN is usually too narrow, unless a real 4f level lies inside it."], "caution": "Some of these results are doubtful; see the notes after them.", "values": {"electron_mass_mₑ": 1.7, "electron_masses_by_direction_mₑ": {"in the ab plane": 1.5, "along c": 2.0}, "electron_density_of_states_mass_mₑ": 4.0, "effective_density_of_conduction_states_at_300_K_per_cm3": 2e+20, "conduction_bottom_at": "near k = (0.33, 0.33, 0)", "distance_to_the_next_conduction_band_eV": 0.06, "hole_mass_mₑ": 3.2, "hole_masses_by_direction_mₑ": {"in the ab plane": 2.4, "along c": 8.3}, "hole_density_of_states_mass_mₑ": 4.3, "effective_density_of_valence_states_at_300_K_per_cm3": 2.2e+20, "valence_top_at": "Γ", "distance_to_the_next_valence_band_eV": 0.04}, "structure": {"origin_choice": 2, "cell": {"a": 6.925, "c": 6.044}, "sites": [["Tb", "4a", 0, 0.75, 0.125], ["P", "4b", 0, 0.25, 0.375], ["O", "16h", 0, 0.0757, 0.2164]], "relaxed_in": "r²SCAN", "starting_structure": "a measured one from the Crystallography Open Database"}, "ground_state": {"method": "r²SCAN", "program": "our DFT code", "energy_above_hull_meV_per_atom": 0, "magnetic_order_without_4f_moments": "none"}, "notes_on_the_results": {"notes": ["The remaining notes are on the crystal's structure and ground state.", "Only estimates put some other structures of this formula higher, so one may still be lower. They rest partly on a stored DFT result in VASP's r²SCAN, shifted by a fit to the scale of our DFT code's r²SCAN, and partly on a structure that a learned potential relaxed, and DFT didn't."], "on_the_method": {"known_error": "We have no test on bands as narrow as its holes', whose masses depend strongly on the functional, and whose real carriers often hop as small polarons."}}, "run_times": {"this_property": ["Our DFT code, r²SCAN single point with band energies, 3 runs (12 atoms, 4×4×4 k-mesh): from 7 s (bands at 2 k-points) to 12 s (bands at 95 k-points) on 4 vCPUs (AMD EPYC), summing to 28 s.", "Our DFT code, r²SCAN single point with band energies, 4 runs (12 atoms, 4×4×4 k-mesh): from 8 s (bands at 231 k-points) to 13 s (bands at 320 k-points) on 16 vCPUs (AMD EPYC), summing to 40 s.", "BoltzTraP2, band interpolation and Boltzmann transport (12 atoms, 5 bands, 578 irreducible k-points): 32 s on 4 vCPUs (AMD EPYC).", "Together these used 15 vCPU-minutes."]}}